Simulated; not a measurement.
{"formula": "LiPmPtSn", "space_group": "F-43m", "property": "orbital make-up of the electronic states", "method": {"name": "r²SCAN, with Löwdin's projections of the states", "program": "our DFT code", "known_error": "In our tests on 61 crystals, our DFT code and VASP agreed within 0.05 eV on a centre and 1 point on a share nine times in ten, but another choice of orbitals often changes a share by 10 to 60% of itself, and typically moves a centre by 0.1 eV, or by 0.3 for an early metal's d and 0.7 for a metal's p."}, "notes": ["Our DFT code projects the states on free atoms' orbitals, made orthogonal by Löwdin's method, and our own script averages over energy, so counts and shares are approximate.", "A shell's centre is the mean energy of the middle 80% of its filled states, over all its element's atoms, and its marks are the means around their 10% and 90% points. Its count includes its share of the bonds, so a formally empty shell has one too.", "Energies are from the valence-band top, and states are counted down to −12 eV, or −17 for Pm 5d, Sn 5s and Sn 5p. A shell may have gaps between its marks, so its centre is a mean and needn't be a level. Weight in a distant band can pull a mark far out, and the centre too.", "The shares of the highest filled and the lowest empty state are means over any states that are degenerate with them. Those within 0.3 eV can differ, since a flatter band nearby can outweigh that state.", "The rest of the states lies in shells that aren't named, such as most elements' outer s, or in no orbital, as between the atoms. Most metals' empty p shells aren't projected on, so their neighbours' counts and shares take in part of that weight.", "The d shell of Pm is wide enough to take in part of the neighbours' states, so its weight in the filled states can be too high.", "These states are calculated without spin–orbit coupling, which would split Pt 5d and Sn 5p.", "The remaining notes are on the crystal's structure and ground state.", "Pm is calculated as trivalent, with its 4f electrons held in the core, so their moment and levels are left out. Its PAW file is pslibrary's, regenerated with an added f projector that was set by agreement with VASP.", "In an intermetallic compound, boride, carbide or silicide of a transition metal, the gap in r²SCAN can be too wide as well as too narrow.", "The ground state's values with spin–orbit coupling are our DFT code's without it, plus the changes that VASP finds in r²SCAN, since our DFT code can't add it with our PAW files that hold 4f electrons in the core."], "values": {"filled_shells": {"Pm 5d": {"electrons_per_atom": 2.5, "centre_eV": -2.26, "lower_mark_eV": -5.7, "upper_mark_eV": -0.4}, "Pt 5d": {"electrons_per_atom": 9.0, "centre_eV": -3.19, "lower_mark_eV": -4.1, "upper_mark_eV": -1.9}, "Sn 5s": {"electrons_per_atom": 1.4, "centre_eV": -7.64, "lower_mark_eV": -8.4, "upper_mark_eV": -3.6}, "Sn 5p": {"electrons_per_atom": 3.1, "centre_eV": -2.47, "lower_mark_eV": -4.6, "upper_mark_eV": -0.6}}, "shares_within_0.3_eV_of_the_valence_band_top_percent": {"Pm 5d": 67, "Sn 5p": 18, "Pt 5d": 6, "the rest": 8}, "shares_within_0.3_eV_of_the_conduction_band_bottom_percent": {"Pm 5d": 38, "Pt 5d": 28, "Sn 5p": 19, "Sn 5s": 1, "the rest": 13}, "shares_of_the_highest_filled_state_percent": {"Pm 5d": 78, "Sn 5p": 12, "Pt 5d": 1, "the rest": 9}, "shares_of_the_lowest_empty_state_percent": {"Pm 5d": 37, "Pt 5d": 31, "Sn 5p": 16, "the rest": 15}}, "structure": {"cell": {"a": 6.807}, "sites": [["Li", "4a", 0, 0, 0], ["Pm", "4c", 0.25, 0.25, 0.25], ["Pt", "4b", 0.5, 0.5, 0.5], ["Sn", "4d", 0.75, 0.75, 0.75]], "relaxed_in": "r²SCAN", "starting_structure": "a calculated one from the Open Quantum Materials Database"}, "ground_state": {"method": "r²SCAN", "program": "our DFT code", "energy_above_hull_meV_per_atom": 0, "magnetic_order_without_4f_moments": "none"}, "run_times": {"this_property": ["Our DFT code, r²SCAN single point with density of states (4 atoms, 8×8×8 k-mesh, 14×14×14 k-mesh for the density of states): 17 s on 4 vCPUs (Intel Xeon)."]}}